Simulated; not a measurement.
{"formula": "ZnGeP2", "space_group": "I-42d", "property": "relaxed structure and ground state", "method": {"name": "AM05", "program": "VASP 6.6.1", "in_general": "The crystal is relaxed with density functional theory in VASP, a plane-wave PAW code, using AM05, a GGA functional, with spin. DFT starts from a learned potential's guess (PET-MAD or PET-OMat) where that lies near the starting structure, and from the starting structure too where the guess goes far. A few collinear magnetic orders are tried wherever a moment survives, and the relaxation keeps the starting symmetry unless such an order lowers it. All this is at 0 K, for perfectly ordered crystals, without zero-point energy, spin–orbit coupling, a Hubbard U or long-range dispersion forces. VASP gives the energies, forces and stresses, and our own optimiser moves the atoms and the cell, with the stress corrected for the finite cutoff."}, "values": {"volume_Å3_per_atom": 19.78, "density_g_per_cm3": 4.2, "formation_energy_eV_per_atom": -0.213, "band_gap_eV": 1.14, "least_direct_gap_eV": 1.34, "magnetic_order": "none"}, "structure": {"cell": {"a": 5.433, "c": 10.718}, "sites": [["Zn", "4a", 0, 0, 0], ["Ge", "4b", 0, 0, 0.5], ["P", "8d", 0.2524, 0.25, 0.125]], "relaxed_in": "AM05", "starting_structure": "a measured one from the Crystallography Open Database", "before_relaxation": {"space_group": "I-42d", "cell": {"a": 5.46, "c": 10.76}, "sites": [["Zn", "4a", 0, 0, 0], ["Ge", "4b", 0, 0, 0.5], ["P", "8d", 0.264, 0.25, 0.125]]}}, "measured": ["Measured at an unlisted temperature: a = 5.460 Å and c = 10.760 Å (Pfister, Acta Crystallographica 11, 221, 1958; COD 2310649). The relaxed volume is 1.4% smaller. In the measured cell, the relaxed fractional coordinates put every atom within 0.07 Å of its measured place."], "notes_on_the_results": {"notes": ["Relaxed ZnGeP₂: space group I-42d, 8 atoms in the primitive cell, 19.78 Å³ per atom, 4.20 g/cm³", "Neighbours: Zn has 4 P at 2.35 Å [ZnP₄ tetrahedron]. Ge has 4 P at 2.33 Å [GeP₄ tetrahedron]. P has 2 Ge at 2.33 Å and 2 Zn at 2.35 Å. The shortest Zn–Zn distance is 3.82 Å, Zn–Ge 3.82 Å and Ge–Ge 3.82 Å.", "Formation energy: −0.213 eV per atom, from hcp Zn (space group P6_3/mmc), Ge (space group Fd-3m) and black P (space group Cmce; measured enthalpies start from red P or else from white P, which lies higher).", "Magnetism: no moments survive from a start with parallel spins.", "Band gap (AM05): 1.14 eV, indirect, from Γ to a point near k = (0.14, 0, 1). The least direct gap is 1.34 eV, at Γ. Here k is in the reciprocal axes of the conventional cell."]}, "run_times": {"this_calculation": ["VASP, AM05 single point, 2 runs (8 atoms): 28 s (32 k-points, spin-polarised, light settings) and 32 s (147 k-points) on 16 vCPUs (AMD EPYC).", "The learned potential PET-OMat, finite-difference Hessian to precondition DFT's relaxation (8 atoms): 14 s on 4 vCPUs (AMD EPYC).", "VASP, AM05 relaxation (8 atoms, 32 k-points, 4 steps): 44 s on 16 vCPUs (Intel Xeon).", "VASP, AM05 single point with band energies (8 atoms, 75 k-points, bands at 92 k-points): 61 s on 16 vCPUs (AMD EPYC).", "Together these used 45 vCPU-minutes."]}}